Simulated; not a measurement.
{"formula": "Sr3Ni2O6", "space_group": "I4/mmm", "property": "electric field gradients and quadrupole couplings", "method": {"name": "r²SCAN+U (U = 2.4 eV on Ni)", "program": "our DFT code", "known_error": "In our tests on 74 crystals, none a known magnet or with a U, 83 quadrupole couplings lay typically 10% from the measured ones, but small ones can be far off, and in four salts with nearly degenerate d orbitals Fe's Mössbauer splittings were mostly 1.6 to 3 times too large."}, "notes": ["The gradients are for atoms at rest. Vzz is the tensor's principal value of largest size. A coupling is the size of eQVzz/h, for the isotope's tabulated quadrupole moment Q (Stone, IAEA, INDC(NDS)-0833, 2021). A site's number counts its element's sites in the structure's order.", "The gradient at Ni is less sure than the known error says. In our repeats of gradients over 0.3 × 10²¹ V/m² that passed our other checks, our DFT code's and VASP's sizes differed by over a quarter at 17 of 48 sites of Ni and 12 of 44 of Ir, against 4% of all others.", "The gradients are those of the magnetic state, whose order, uneven filling of the orbitals or slight distortion can give a site a gradient or an asymmetry that the structure's symmetry forbids. Where it makes a site's atoms differ, the largest is given. An NQR line leaves out the hyperfine field of that order, which would split it.", "The remaining notes are on the crystal's structure and ground state.", "r²SCAN+U can choose the wrong magnetic order, or give one to a crystal that really has none."], "caution": "Some of these results are doubtful; see the notes after them.", "structure": {"cell": {"a": 3.808, "c": 20.081}, "sites": [["Sr", "2a", 0, 0, 0], ["Sr", "4e", 0, 0, 0.1808], ["Ni", "4e", 0, 0, 0.3989], ["O", "4e", 0, 0, 0.3037], ["O", "8g", 0, 0.5, 0.0853]], "relaxed_in": "r²SCAN+U (U = 2.4 eV on Ni)", "starting_structure": "a calculated one from the Alexandria database"}, "values": {"sites": {"Sr1": {"Vzz_1e21_V_per_m2": -9.47, "asymmetry": 0.0, "isotope": "87Sr", "quadrupole_coupling_size_MHz": 69.9, "highest_NQR_line_MHz": 11.6}, "Sr2": {"Vzz_1e21_V_per_m2": -2.69, "asymmetry": 0.0, "isotope": "87Sr", "quadrupole_coupling_size_MHz": 19.8, "highest_NQR_line_MHz": 3.31}, "Ni": {"Vzz_1e21_V_per_m2": 0.39, "asymmetry": 0.0, "isotope": "61Ni", "quadrupole_coupling_size_MHz": 1.54, "highest_NQR_line_MHz": 0.771}, "O1": {"Vzz_1e21_V_per_m2": 9.04, "asymmetry": 0.0, "Vzz_axis": "along c (towards a neighbouring Ni)", "isotope": "17O", "quadrupole_coupling_size_MHz": 5.6, "highest_NQR_line_MHz": 1.68}, "O2": {"Vzz_1e21_V_per_m2": 13.9, "asymmetry": 0.54, "Vzz_axis": "at right angles to c (towards a neighbouring Ni)", "isotope": "17O", "quadrupole_coupling_size_MHz": 8.6, "highest_NQR_line_MHz": 2.45}}}, "ground_state": {"method": "r²SCAN+U", "program": "our DFT code", "energy_above_hull_meV_per_atom": 55, "magnetic_order": "antiferromagnetic", "kind_of_order_is_decided_in_this_method": false}, "notes_on_the_results": {"notes": ["By Löwdin's projections, O1's p orbital along the axis of Vzz holds 1.51 electrons, and the two across it 1.74 each on average; O2's p orbital along the axis of Vzz holds 1.47 electrons, and the two across it 1.76 each on average. These counts move charge from anions to cations, so they compare only between sites with like neighbours, and to about 0.03 electron. In our tests such counts followed large changes of a gradient, but not always those of about 10%.", "At Sr1, Sr2 and Ni, a coarser mesh of k-points may change the gradient by up to a quarter, or by 0.04 × 10²¹ V/m² where it is small.", "The remaining notes are on the crystal's structure and ground state.", "The crystal lies 55 meV per atom above another structure of this formula, one built by analogy with a form of Sr₃Co₂O₆, in space group R-3c.", "The magnetic order is undecided, since the lowest states are too close to rank with confidence.", "The Ni ions lie on a symmetry axis and, by a rough count from the net moment, may have their d level partly filled, and no run started from a Jahn–Teller distortion that alternates from ion to ion. So r²SCAN+U could have missed a gap that needs such a distortion, or an order of the orbitals or charges.", "The electrons with a U may settle in several states, and this is the lowest that a search found in this cell.", "The crystal comes out as a metal with its U, which suits insulators: a U favours moments, and an order of charges or orbitals that would open a gap can be missed."]}, "run_times": {"this_property": ["Our DFT code, r²SCAN+U single point with electric field gradients, 2 runs (22 atoms, spin-polarised): 27 s (324 k-points) and 36 s (676 k-points) on 16 vCPUs (AMD EPYC).", "Our DFT code, r²SCAN+U single point (22 atoms, 392 k-points, spin-polarised): 41 s on 16 vCPUs (AMD EPYC).", "Together these used 28 vCPU-minutes."]}}